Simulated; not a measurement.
{"formula": "Ni2PtS6", "space_group": "C2/m", "property": "orbital make-up of the electronic states", "method": {"name": "r²SCAN+rVV10, with Löwdin's projections of the states", "program": "our DFT code", "known_error": "In our tests on 61 crystals, our DFT code and VASP agreed within 0.05 eV on a centre and 1 point on a share nine times in ten, but another choice of orbitals often changes a share by 10 to 60% of itself, and typically moves a centre by 0.1 eV, or by 0.3 for an early metal's d and 0.7 for a metal's p."}, "notes": ["Our DFT code projects the states on free atoms' orbitals, made orthogonal by Löwdin's method, and our own script averages over energy, so counts and shares are approximate.", "A shell's centre is the mean energy of the middle 80% of its filled states, over all its element's atoms, and its marks are the means around their 10% and 90% points. Its count includes its share of the bonds, so a formally empty shell has one too.", "Energies are from the valence-band top, and states are counted down to −12 eV, or −17 for S 3p. A shell may have gaps between its marks, so its centre is a mean and needn't be a level. Weight in a distant band can pull a mark far out, and the centre too.", "The shares of the highest filled and the lowest empty state are means over any states that are degenerate with them. Those within 0.3 eV can differ, since a flatter band nearby can outweigh that state.", "The rest of the states lies in shells that aren't named, such as most elements' outer s, or in no orbital, as between the atoms. Most metals' empty p shells aren't projected on, so their neighbours' counts and shares take in part of that weight.", "These states are calculated without spin–orbit coupling, which would split Pt 5d."], "caution": "The crystal's structure or ground state is in some doubt; see the notes after the results.", "structure": {"cell": {"a": 11.087, "b": 3.383, "c": 9.53, "beta": 114.74}, "sites": [["Ni", "4i", 0.3306, 0, 0.662], ["Pt", "2a", 0, 0, 0], ["S", "4i", 0.019, 0, 0.2577], ["S", "4i", 0.3168, 0, 0.421], ["S", "4i", 0.3366, 0, 0.903]], "relaxed_in": "r²SCAN+rVV10", "starting_structure": "a calculated one from the Alexandria database"}, "values": {"filled_shells": {"Ni 3d": {"electrons_per_atom": 8.4, "centre_eV": -3.25, "lower_mark_eV": -5.1, "upper_mark_eV": -1.8}, "Pt 5d": {"electrons_per_atom": 8.2, "centre_eV": -4.5, "lower_mark_eV": -6.5, "upper_mark_eV": -1.8}, "S 3p": {"electrons_per_atom": 4.4, "centre_eV": -3.68, "lower_mark_eV": -6.4, "upper_mark_eV": -1.0}}, "shares_within_0.3_eV_of_the_valence_band_top_percent": {"S 3p": 93, "Ni 3d": 4, "Pt 5d": 2, "the rest": 2}, "shares_within_0.3_eV_of_the_conduction_band_bottom_percent": {"S 3p": 55, "Ni 3d": 34, "Pt 5d": 5, "the rest": 6}, "shares_of_the_highest_filled_state_percent": {"S 3p": 96, "Ni 3d": 2, "the rest": 1}, "shares_of_the_lowest_empty_state_percent": {"S 3p": 53, "Ni 3d": 35, "Pt 5d": 6, "the rest": 6}}, "ground_state": {"method": "r²SCAN+rVV10", "program": "our DFT code", "energy_above_hull_meV_per_atom": 97, "magnetic_order": "none"}, "notes_on_the_results": {"notes": ["The remaining notes are on the crystal's structure and ground state.", "In r²SCAN+rVV10, a gap as narrow as this crystal's is often half the real one, or less."]}, "run_times": {"this_property": ["Our DFT code, r²SCAN+rVV10 single point with density of states (9 atoms, 9×9×9 k-mesh, 18×18×18 k-mesh for the density of states): 63 s on 16 vCPUs (AMD EPYC)."]}}